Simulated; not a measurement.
{"formula": "RbBaHgBi", "space_group": "F-43m", "property": "refractive index and optical absorption", "method": {"name": "r²SCAN with spin–orbit coupling, by independent particles, with the shift that would give HSE06's gap without the coupling, and without excitons, local fields or phonons", "program": "dft", "known_error": "In our tests it missed 15 measured gaps of compounds of Tl, Pb or Bi by 0.4 eV on average, mostly too low, and eight refractive indices were 4% too high."}, "notes": ["Each transition is smeared by 0.1 eV, which limits how well an onset is placed.", "The remaining notes are on the crystal's structure and ground state.", "The ground state's two gaps alone don't show whether spin–orbit coupling has inverted the bands.", "Without spin–orbit coupling, the gap in r²SCAN+rVV10 of a compound of Pb, Bi or Po can be far wider than the real one, as it is in PbTe and Bi₂Te₃.", "With spin–orbit coupling a gap in r²SCAN+rVV10 is usually too narrow, unless the bands are inverted, so it needn't be nearer the real one than the gap without."], "caution": "Some of these results are doubtful; see the notes after them.", "values": {"refractive_index_at_long_wavelengths": 4.31, "electronic_permittivity": 18.6, "refractive_index_at_589_nm": 2.45, "abbe_number": null, "onset_of_direct_absorption_at_1_per_μm_eV": 0.82, "onset_above_band_gap_eV": 0.09, "onset_of_direct_absorption_at_10_per_μm_eV": 1.02, "direct_absorption_at_589_nm_per_μm": 68, "efficiency_of_an_ideal_solar_cell_0.5_μm_thick_by_direct_absorption_percent": 22.1}, "structure": {"cell": {"a": 8.462}, "sites": [["Rb", "4a", 0, 0, 0], ["Ba", "4b", 0.5, 0.5, 0.5], ["Hg", "4c", 0.25, 0.25, 0.25], ["Bi", "4d", 0.75, 0.75, 0.75]], "relaxed_in": "r²SCAN+rVV10", "starting_structure": "a calculated one from the Open Quantum Materials Database"}, "ground_state": {"method": "r²SCAN+rVV10", "program": "dft", "energy_above_hull_meV_per_atom": 9, "magnetic_order": "none"}, "notes_on_the_results": {"notes": ["Every transition is moved up by 0.15 eV, which without the coupling would make the least direct gap 1.43 eV, as in HSE06. The coupling narrows r²SCAN's least direct gap by 0.60 eV, to 0.67 eV, which the shift makes 0.82 eV. It narrows r²SCAN's band gap by 0.29 eV, and the same change turns the 1.03 eV in HSE06 into 0.73 eV.", "Up to 8 eV, the mean ε₂, smoothed by 0.1 eV, has peaks of 29 at 1.3 eV and 4.6 at 6.0 eV.", "Light of 589 nm lies above the direct gap, so the index there is the real part of a complex one, which we haven't tested and which can change fast with the wavelength. The index doesn't rise from 656 nm to 486, where it is 3.14 and 1.76, so it has no Abbe number.", "Sunlight (AM1.5G) offers 58.7 mA/cm² above the band gap of 0.73 eV, of which a film 500 nm thick on a mirror, with no reflection at its front, absorbs 52.9 by direct transitions. With only the radiative loss of a perfect absorber with that gap, a film's efficiency would be 22.1%.", "Without the coupling, by the same functional and shift, absorption would reach 1 per μm at 1.43 eV, which is 0.40 eV above its band gap of 1.03 eV; at 589 nm the absorption would be 85 per μm and the index 4.36; a film's efficiency would be 21.3%."]}, "run_times": {"this_property": ["r²SCAN single point, 2 runs (4 atoms): 3 s (4×4×4 k-mesh) and 4 s (7×7×7 k-mesh) on 4 vCPUs (AMD EPYC).", "r²SCAN single point with band energies, 5 runs (4 atoms, 4×4×4 k-mesh): from 3 s (bands at 11 k-points) to 6 s (bands at 34 k-points) on 4 vCPUs (AMD EPYC), summing to 24 s.", "HSE06 single point with band energies (4 atoms, 5×5×5 k-mesh, bands at 4 k-points): 9 s on 16 vCPUs (AMD EPYC).", "r²SCAN+SOC single point with band energies (4 atoms, 4×4×4 k-mesh, with a search for the band edges over many further k-points): 10 s on 16 vCPUs (Intel Xeon).", "r²SCAN+SOC single point with independent-particle optics (4 atoms, 6×6×6 k-mesh, 30×30×30 k-mesh for the optics, 118 bands): 3.6 min on 16 vCPUs (Intel Xeon).", "r²SCAN single point with independent-particle optics (4 atoms, 6×6×6 k-mesh, 30×30×30 k-mesh for the optics, 59 bands): 45 s on 16 vCPUs (Intel Xeon).", "r²SCAN single point with independent-particle optics (4 atoms, 5×5×5 k-mesh, 59 bands, k·p interpolation between the k-points): 11 s on 4 vCPUs (AMD EPYC).", "Together these used 77 vCPU-minutes."]}}